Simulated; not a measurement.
{"step": "SiClF3* → SiClF2* + F*", "face": "Mo₃Si(110)", "about": "Part of a network of reactions for the thermal atomic layer deposition of Mo3Si on itself. The slab was cut from the crystal at rev-vdW-DF2's lattice (a = 4.891 Å), and is 6.7 Å thick, with its lowest 44% of atoms held and Si outermost. In rev-vdW-DF2 it had the lowest surface energy of 15 endings of 5 low-index faces that aren't polar, each in its smallest cell, at chemical potentials midway between those of the film's equilibria with its two neighbouring solids. In rev-vdW-DF2's tests of this slab with Cl, CO and an adatom, a finer k-mesh than the energies' moved an energy of adsorption by up to 0.008 eV (0.5%), a wider cell (where the site was the same) by 0.005 eV (0.3%), and more held layers by 0.05 eV (3.1%), where the percentages are of those energies' mean size.", "method": "Plane-wave PAW DFT in our DFT code. rev-vdW-DF2 made the structures and vibrations, from starts that learned potentials proposed, and r²SCAN+rVV10, optB88-vdW and RPBE are single points on those structures. optB88-vdW is close kin to rev-vdW-DF2, so their agreement shows little, and RPBE has no dispersion, so it binds large fragments too weakly. A star marks what is adsorbed. Each fragment is alone in its cell on a clean face, where a film that grows is crowded and rough. Energies are electronic, with no zero-point energy unless they say so. The slab is Mo48Si24, with its lowest 32 atoms held, in a cell of 1.35 nm² by 25 Å, with a dipole correction. Its k-mesh is 2×2 shifted for structures and 3×3 shifted for energies, which are extrapolated from a Gaussian smearing of 0.2 eV. Each energy had a search for lower electronic states. rev-vdW-DF2's also tested for a magnet, and the other methods have spin only where it found one. Wavenumbers are with the slab held still, so by the reduced mass the stretch of a bond to one of its atoms is too low, by up to about half where that atom is much the lighter. Reactants and products are each at their lowest found, and apart, from runs that aren't among those timed here. For a metal complex that any cycle doses, a whole silane, H2, O2, O3 and N2O, that is only among the forms in which it lands from the gas. Free molecules and solids were relaxed in rev-vdW-DF2 too, in cells and meshes of their own, and each method has one cutoff for them and the slab. Atoms count as bonded within 1.22 times the sum of their covalent radii plus 0.1 Å, and hollows of different stacking aren't told apart.", "search": "The learned potential PET-MAD began 18 scans and 40 guesses with the bonds half made, and refined the lowest, which it also tried at 24 other places. Another learned potential climbed from 32 copies of the lowest tops. DFT tried 4 of the lowest paths, and a lower one may exist. Moves between sites and conformers are taken to be faster than the step. One calculator jumped between all these structures, which is the likely cause of any warning on its trajectory's energy.", "known_errors": ["Against 15 barriers of small molecules on Ru, Rh, Ir and NiAl, derived from measurements (three are those of functionals that match molecular beams, one of them RPBE), the mean absolute error was 0.41 eV (46% of the mean size) in rev-vdW-DF2, 0.50 (55%) in r²SCAN+rVV10, 0.35 (39%) in optB88-vdW and 0.16 (18%) in RPBE. On average rev-vdW-DF2 put the 7 from the gas 0.56 eV (77%) too low, the 5 splittings on the surface 0.29 eV (31%) too low and the 3 recombinations 0.28 eV (22%) too high. In rev-vdW-DF2, 29 differences between them of over 0.2 eV (0.87 on average) were 58% off, and 86% had the right sign. So rev-vdW-DF2 missed our pass mark (0.2 eV and 25%, with differences under 50% off and 85% right in sign). RPBE met it. Trends between faces are barely tested. No measured case had a halogen, a precursor or a large ligand, or was on Mo or a silicide.", "A random 162 steps were searched again on PET-MAD alone, about three times as hard and from another seed. In rev-vdW-DF2 its top was over 0.1 eV lower (about 14% of a typical barrier) in 24, and that much higher in 11. Only 10 of the lower ones were converged saddles that lead to the products, and those were at most 0.5 eV lower.", "As a test of the program alone, VASP made r²SCAN+rVV10 single points on the same structures for 1099 steps of smaller fragments without spin. Its barriers differed from our DFT code's by a mean 0.004 eV (0.6% of their mean size), and by at most 0.03."], "outcome": "The top is a saddle that was converged on DFT's forces, with a negative curvature along its mode. DFT relaxations from its two sides gave the structures before and after it. Those could stop at 0.05 eV/Å, so either may be a shelf and no true minimum.", "top_above_the_reactants_eV": {"r²SCAN+rVV10": 0.77, "optB88-vdW": 0.66, "RPBE": 1.06}, "top_above_the_free_molecule_eV": {"r²SCAN+rVV10": 0.43, "optB88-vdW": 0.3, "RPBE": 1.2, "signs": "agree"}, "reaction_energy_eV": {"rev-vdW-DF2": -0.75, "r²SCAN+rVV10": -0.56, "optB88-vdW": -0.71, "RPBE": -0.43, "range": "0.32 eV, 52% of their mean size (0.19 eV without RPBE)", "signs": "agree"}, "rates": {"about": "By transition-state theory, at kT/h over the highest in free energy of the top and the two sides, with no tunnelling, diffusion or count of equivalent paths. Where two fragments meet, a constant is per site, and is to be multiplied by both coverages. The adsorbate's atoms vibrate harmonically on a rigid slab, with imaginary modes and those under 50 cm⁻¹ raised to that, which understates the entropy of what is loosely bound.", "°C": [200, 300, 400], "forward": {"rev-vdW-DF2_zero_point_change_to_the_top_eV": -0.05, "rev-vdW-DF2_prefactor_over_the_top_at_300_°C_per_s": "2.8e+11", "log10_rate_constant_per_s": {"rev-vdW-DF2": [5.4, 6.5, 7.3], "r²SCAN+rVV10": [3.8, 5.2, 6.1], "optB88-vdW": [4.9, 6.1, 6.9], "RPBE": [0.6, 2.6, 3.9], "range": [4.8, 3.9, 3.4], "range_without_RPBE": [1.6, 1.3, 1.2]}}, "backward": {"rev-vdW-DF2_zero_point_change_to_the_top_eV": -0.01, "rev-vdW-DF2_prefactor_over_the_top_at_300_°C_per_s": "2.0e+12", "log10_rate_constant_per_s": {"rev-vdW-DF2": [-2.2, 0.4, 2.1], "r²SCAN+rVV10": [-1.7, 0.7, 2.4], "optB88-vdW": [-2.2, 0.3, 2.1], "RPBE": [-3.5, -0.8, 1.2], "range": [1.8, 1.5, 1.2], "range_without_RPBE": [0.5, 0.4, 0.3]}}, "from_the_gas": {"about": "Of an ideal gas that is trapped at every collision, and then either leaves or takes this step, on 15 sites a nm².", "collisions_per_site_and_s_at_10_Pa": [7400.0, 6700.0, 6200.0], "log10_chance_per_collision": {"rev-vdW-DF2": [-7.8, -7.1, -6.5], "r²SCAN+rVV10": [-8.9, -7.9, -7.2], "optB88-vdW": [-7.4, -6.7, -6.2], "RPBE": [-17.1, -14.7, -13.0], "range": [9.7, 8.0, 6.8], "range_without_RPBE": [1.5, 1.2, 1.0]}}}, "in_rev-vdW-DF2": {"apart": {"SiClF3*": "no bond to the slab", "F*": "F to 1 Si", "SiClF2*": "Si to 1 Mo; Cl to 1 Mo"}, "along_the_path": {"before": {"eV_against_the_top_on_the_structures_mesh": -0.14, "parting_F1–Si2_Å": 1.7, "bonded": "F to 1 Mo (×2); Si to 2 Mo and 1 Si"}, "top": {"eV_against_the_top_on_the_structures_mesh": 0.0, "parting_F1–Si2_Å": 1.88, "bonded": "F to 1 Mo; Si to 1 Mo and 1 Si; Cl to 1 Si"}, "after": {"eV_against_the_top_on_the_structures_mesh": -0.49, "parting_F1–Si2_Å": 3.47, "bonded": "F to 1 Mo; Si to 1 Mo"}}, "at_the_top": {"bonds_to_the_slab_Å": {"F1–Mo(s)": [2.11], "Si2–Mo(s)": [2.65], "Si2–Si(s)": [2.91], "Cl5–Si(s)": [2.7]}, "own_bonds_Å": {"F1–Si2": 1.88, "Si2–F3": 1.66, "Si2–F4": 1.61, "Si2–Cl5": 2.19}, "bader_charge_e": -0.83, "bader_charges_e": {"F1": -0.8, "Si2": 2.33, "F3": -0.85, "F4": -0.84, "Cl5": -0.67}, "work_function_eV": {"clean": 4.7, "with_it": 5.44}, "d_band_centre_of_the_bonded_atoms_when_clean_eV": -0.28, "largest_move_of_a_slab_atom_Å": 0.14, "wavenumbers_cm-1": "66i 43 68 79 100 124 185 251 278 318 374 399 444 691 826", "structure_Å": "F1 0.00 0.00 1.57; Si2 -1.84 -0.08 1.98; F3 -3.46 -0.14 2.34; F4 -1.40 -1.11 3.14; Cl5 -1.55 1.97 2.69; Mo(s) 0.25 0.06 -0.52; Mo(s) -2.84 -0.18 -0.47; Si(s) -1.46 2.02 0.00"}}, "notes": ["SiClF3* is taken as it lands from the gas, with no full bond from its Si to the slab. A form with one may be much lower, and may be the one in which it lands on another face.", "In RPBE the reactant lies above the free molecule at this structure, so that method's rates here mean little."], "run_times": ["a search for a fragment's poses with the learned potential PET-MAD (77 atoms): 643 s on 16 vCPUs (AMD EPYC).", "a search for a step's saddles with the learned potential PET-MAD (77 atoms): 2,206 s on 16 vCPUs (AMD EPYC).", "rev-vdW-DF2 search for a saddle and its ends in our DFT code, with the learned potential PET-MAD choosing the steps, 2 runs (77 atoms): 613 to 1,115 s each on 16 vCPUs (AMD EPYC).", "rev-vdW-DF2 relaxation of a slab in our DFT code (72 atoms): 31 s on 16 vCPUs (AMD EPYC).", "rev-vdW-DF2 single point on a slab in our DFT code, with a search for lower electronic states, 3 runs (72 to 77 atoms): 15 to 439 s each on 16 vCPUs (AMD EPYC).", "r²SCAN+rVV10 single point on a slab in our DFT code, with a search for lower electronic states, 2 runs (72 to 77 atoms): 108 to 196 s each on 16 vCPUs (AMD EPYC).", "optB88-vdW single point on a slab in our DFT code, with a search for lower electronic states, 2 runs (72 to 77 atoms): 43 to 71 s each on 16 vCPUs (AMD EPYC).", "RPBE single point on a slab in our DFT code, with a search for lower electronic states, 2 runs (72 to 77 atoms): 35 to 55 s each on 16 vCPUs (AMD EPYC).", "searches for saddles and their ends with a learned potential, and not DFT (77 atoms): 25 s on one shared H100.", "rev-vdW-DF2 force constants of an adsorbate by finite differences in our DFT code (77 atoms): 501 s on 16 vCPUs (AMD EPYC)."]}